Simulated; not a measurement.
{"formula": "SiC", "space_group": "P6_3mc", "property": "point defect", "of": {"defect": "Hf on C's site", "site": ["C", "2b", "1/3", "2/3", 0.4381]}, "method": {"name": "DD-RSH-CAM supercell at one k-point, with the atoms relaxed from where r²SCAN left them after a search in PBEsol, and corrected for its size", "program": "VASP 6.6.1, with our DFT code for the band gap and the permittivities, and pydefect 0.10.1 for the correction", "known_error": "Only four levels of V to Ni in semiconductors were checked, which were 0.5 eV from measured ones on average and up to 1.2; those tests had no relaxation in the hybrid and no 4d or 5d guest. This method failed a later check on impurities of many sorts, though it would have passed without the cases in Ge. It missed 6 of 24 measured levels, and we allowed at most a fifth. With each missed one put at a band edge, it was off by 19% of the gap on average, and a guess of mid-gap by 28%. That leaves out 82 more, which it hadn't settled or hadn't been run for. Of the 17 in hosts other than Ge it missed 3, and was off by 14%, against that guess's 25%."}, "notes": ["Spin–orbit coupling is left out, though it is strong in the 5d shell of Hf, so any level or spin that involves that shell is less sure.", "The remaining notes are on the crystal's structure and ground state.", "A crystal with this formula and space group has been made, but this one began from another, predicted structure, and needn't have the same arrangement of atoms.", "The gap in r²SCAN is typically 20 to 30% too narrow, by our tests."], "caution": "Some of these results are doubtful; see the notes after them.", "values": {"stable_charges": null, "transition_levels": null}, "structure": {"cell": {"a": 3.078, "c": 10.076}, "sites": [["Si", "2a", 0, 0, 0], ["Si", "2b", "1/3", "2/3", 0.2501], ["C", "2a", 0, 0, 0.1874], ["C", "2b", "1/3", "2/3", 0.4381]], "relaxed_in": "r²SCAN", "starting_structure": "a calculated one from the Alexandria database"}, "ground_state": {"method": "r²SCAN", "program": "our DFT code", "energy_above_hull_meV_per_atom": 0, "magnetic_order": "none"}, "notes_on_the_results": {"notes": ["Charges from +4 to −2 were calculated, in a supercell of 96 atoms whose images lie 10.1 Å apart. There, at one mean-value k-point, away from Γ, VASP relaxed 75 defect structures with PBEsol, and then, with r²SCAN, the best at each charge that the defect held. A relaxation stops, often at its first step in the second functional, once it is predicted to gain under 4 meV more in the first or 8 meV in the second, and that gain is counted. One that runs out of steps may have up to 50 meV left. The size correction (after Kumagai and Oba) uses a static permittivity of 9.8 to 10.4 by axis. Each of two sites of C had its own search through the charges. The numbers here are for the site C2, on which the defect costs least in r²SCAN, to within 0.1 eV, in mid-gap.", "The defect's levels aren't settled, since not every starting structure settled in the search for a distortion that traps a hole there. What follows is what came out all the same, and none of it is settled.", "VASP then relaxed the perfect cell and seven of the defect's structures in DD-RSH-CAM, on the same lattice. The perfect cell's atoms hardly moved. The valence-band top is the perfect cell's highest level, moved by r²SCAN's step from its k-point to the true top, and the gap of 3.4 eV is DD-RSH-CAM's by our DFT code. DD-RSH-CAM's share of exact exchange falls from 100% at short range to 15% at long range, which is the inverse of the crystal's electronic permittivity, and is half way between at 0.3 Å.", "As the Fermi level rises through the gap, the defect's charge goes from +3 to +2, then +1, then 0, then −1. (+3/+2) lies 0.38 eV above the valence-band top and 2.98 eV below the conduction-band bottom. (+2/+1) lies 1.99 eV above the valence-band top and 1.37 eV below the conduction-band bottom. (+1/0) lies 2.64 eV above the valence-band top and 0.72 eV below the conduction-band bottom. (0/−1) lies 2.90 eV above the valence-band top and 0.46 eV below the conduction-band bottom.", "Counting from the valence-band top, the study from r²SCAN's energies, in HSE06's gap of 3.1 eV, has (+3/+2) at 0.37 eV; (+2/+1) at 1.95 eV; (+1/0) at 2.52 eV; (0/−1) at 2.84 eV. That puts (+3/+2) 2.77 eV, (+2/+1) 1.19 eV, (+1/0) 0.62 eV and (0/−1) 0.31 eV below HSE06's conduction-band bottom.", "At a charge of 0, it has 4 C at 2.29 to 2.42 Å and 6 Si at 2.34 to 2.79 Å, where C had 4 Si at 1.89 Å (of which 1 Si is now 2.91 Å away), and lies 1.4 Å off the site, and one Si atom has moved 0.7 Å away from the defect's site. At a charge of −1, with one unpaired electron and 66% of the atoms' spin on one Hf, it has 4 C at 2.31 to 2.42 Å and 6 Si at 2.36 to 2.79 Å, where C had 4 Si at 1.89 Å (of which 1 Si is now 2.89 Å away), and lies 1.3 Å off the site, and one Si atom has moved 0.8 Å away from the defect's site. At a charge of +1, with one unpaired electron and 70% of the atoms' spin on one Hf, it has 4 C at 2.22 to 2.46 Å and 6 Si at 2.28 to 2.68 Å, where C had 4 Si at 1.89 Å (of which 1 Si is now 3.07 Å away), and lies 1.5 Å off the site. At a charge of +2, it has 4 C at 2.17 to 2.44 Å and 5 Si at 2.30 to 2.50 Å, where C had 4 Si at 1.89 Å (of which 1 Si is now 3.16 Å away), and lies 1.5 Å off the site. At a charge of +3, with one unpaired electron and 40% of the atoms' spin on one Hf, it has 4 C at 2.17 to 2.42 Å and 5 Si at 2.30 to 2.49 Å, where C had 4 Si at 1.89 Å (of which 1 Si is now 3.30 Å away), and lies 1.6 Å off the site.", "The defect's own relaxation in DD-RSH-CAM gained 0.01 eV at +4, 0.01 eV at +3, 0.01 eV at +2, 0.01 eV at +1, 0.02 eV at 0, 0.02 eV at −1 and 0.02 eV at −2.", "At a charge of +1 the defect can capture a hole from the valence-band top, which frees 1.99 eV. Its luminescence isn't settled, since its levels aren't, so these numbers are only for information. The atoms then move, by 1.0 amu^½ Å in mass-weighted distance, and give 0.29 eV to phonons, so the emission peaks at 1.70 eV. Of that relaxation, 0.10 eV is the correction for the cell's size, mostly for the ions' polarisation beyond it. The motion and its forces are only those within the cell. By the forces that set off that motion, the phonons' mean energy is 81 meV, and so the Huang–Rhys factor is 3.6. That makes the band 0.36 eV wide at half its height in the cold, and 0.37 eV at 300 K. The two states' parabolas cross 2.5 eV up, which is the classical barrier to capture without light. Any error in DD-RSH-CAM's gap passes into these energies.", "Where Hf has a partly filled d or f shell, its levels are less sure, since its starting structures and spins come from semilocal functionals, and a hybrid too can misplace such a shell. Not every starting structure settled in the search for a distortion that traps a hole at a charge of 0, so a lower state at a charge of +1 may have been missed.", "The levels on the other site are only for information, and are from r²SCAN's energies, counted from HSE06's valence-band top. On C1 it costs 0.12 eV more in mid-gap, and has (+4/+3) at 0.24 eV; (+3/+2) at 0.91 eV; (+2/+1) at 1.82 eV; (+1/0) at 2.35 eV; (0/−1) at 3.06 eV.", "Each charge's spin was chosen at a k-point that splits degenerate levels, and in PBEsol unless another came close there, so a higher one may be the true one. An electron that might trap itself beside it wasn't sought. Only the nearest neighbours are listed, so longer bonds may be left out. An element's sites are numbered in the order in which the structure lists them.", "No functional gave this defect settled charges or levels, so there are none to compare.", "Across a series of dopants on C's site in this crystal, r²SCAN, HSE06 and DD-RSH-CAM mostly agree on the trend of the levels that all three give as values. Among 26 dopants, 612 pairs of those levels have the same charges and lie at least 5% of the gap apart in some functional, and all three put 551 of these pairs in the same order. That leaves out any level that one of them doesn't settle, on which they may agree less. On whether a dopant can turn positive, negative, both or neither anywhere in the gap, they agree for 20 of the 24 whose stable charges all three give."]}, "run_times": {"this_property": ["Our DFT code, r²SCAN DFPT permittivity and Born charges with their ground state (8 atoms, 192 k-points, further k-points of its own for the field's response): 10 s on 4 vCPUs (AMD EPYC).", "Our DFT code, RPA@r²SCAN dielectric matrix at one q-point with its ground state (8 atoms, 9 k-points, 742 empty bands, 150 eV screening cutoff): 9 s on 4 vCPUs (AMD EPYC).", "Our DFT code, DD-RSH-CAM single point (8 atoms, 192 k-points): 10 s on 16 vCPUs (AMD EPYC).", "Our DFT code, DD-RSH-CAM's screened stand-in single point with band energies (8 atoms, 192 k-points, bands at 2 k-points): 21 s on 16 vCPUs (AMD EPYC).", "Our DFT code, r²SCAN single point (8 atoms, 192 k-points): 10 s on 4 vCPUs (Intel Xeon).", "Our DFT code, HSE06 single point with band energies (8 atoms, 192 k-points, bands at 2 k-points): 10 s on 16 vCPUs (Intel Xeon).", "Our DFT code, r²SCAN single point with band energies (8 atoms, 300 k-points, bands at 4 k-points): 7 s on 4 vCPUs (Intel Xeon).", "Our DFT code, r²SCAN DFPT Γ-point phonons, permittivity and Born charges with their ground state (8 atoms, 192 k-points, further k-points of its own for the field's response): 13 s on 16 vCPUs (Intel Xeon).", "pydefect, finite-size charge corrections, 93 runs: 2 to 4 s each on 4 vCPUs, summing to 3.3 min.", "Its runs, timed or not, include those on the perfect crystal, and the semilocal search for the defect's structures."]}}